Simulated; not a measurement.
{"formula": "RbMnSb", "space_group": "P4/nmm", "property": "Bader charges", "method": {"name": "r²SCAN+rVV10, with Bader's analysis of the density", "program": "our DFT code", "known_error": "In our tests on over 100 crystals, our DFT code's and VASP's mean charges of an element differed by 0.01 e in the median, and by about 0.3 e at most, in perchlorates, where our DFT code's match a calculation with all the electrons."}, "notes": ["A Bader charge is not an oxidation state: in a salt it's usually smaller, and in an alloy it also counts how the atoms share the space.", "Our own script averages the atoms' charges, and gives any maximum of the density on a bond between two like atoms of a non-metal or metalloid to those atoms.", "The values leave out spin–orbit coupling.", "The remaining notes are on the crystal's structure and ground state.", "Without a U, the gap in r²SCAN+rVV10 of a compound with moments on an open d shell can be several times too narrow.", "With spin–orbit coupling a gap in r²SCAN+rVV10 is usually too narrow, so it needn't be nearer the real one than the gap without.", "r²SCAN+rVV10 can choose the wrong magnetic order, or give one to a crystal that really has none."], "structure": {"origin_choice": 2, "cell": {"a": 4.694, "c": 8.447}, "sites": [["Rb", "2c", 0.25, 0.25, 0.3524], ["Mn", "2a", 0.75, 0.25, 0], ["Sb", "2c", 0.25, 0.25, 0.8187]], "relaxed_in": "r²SCAN+rVV10", "starting_structure": "a measured one from the Crystallography Open Database"}, "values": {"mean_charges_e": {"Rb": 0.72, "Mn": 0.69, "Sb": -1.41}, "mean_basin_volumes_Å3": {"Rb": 30.5, "Mn": 17.1, "Sb": 45.5}}, "ground_state": {"method": "r²SCAN+rVV10", "program": "our DFT code", "energy_above_hull_meV_per_atom": 0, "magnetic_order": "antiferromagnetic"}, "run_times": {"this_property": ["Our DFT code, r²SCAN+rVV10 single point with Bader charges (12 atoms, 128 k-points, spin-polarised): 17 s on 16 vCPUs (AMD EPYC)."]}}